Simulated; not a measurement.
{"formula": "RuAsTe", "space_group": "P2_1/c", "property": "refractive index and optical absorption", "method": {"name": "r²SCAN by independent particles, moved to HSE06's gap, without excitons, local fields, phonons or spin–orbit coupling", "program": "dft", "known_error": "In our tests on 54 crystals with direct gaps over 1.2 eV, it missed the refractive index measured below the gap by 3% on average, while Abbe numbers were about a quarter too high, and absorption near the edge was often only half the measured."}, "notes": ["If p, d or f levels of Te form a band edge, spin–orbit coupling mixes them, which can brighten a weak or forbidden transition, though not one that parity forbids, and can shrink the spread between polarisations.", "The onsets share the error of HSE06's gap. In our tests on 13 compounds of Ru, Rh or Os without moments, to which it gave under 2.3 eV, HSE06's gap was always wider than the measured one, by 0.35 eV on average.", "Coordinates of k are in the reciprocal axes of the conventional cell.", "The remaining notes are on the crystal's structure and ground state.", "A crystal with this formula and space group has been made, but this one began from another, predicted structure, and needn't have the same arrangement of atoms."], "caution": "The crystal's structure or ground state is in some doubt; see the notes after the results.", "structure": {"cell": {"a": 6.357, "b": 6.332, "c": 6.471, "beta": 113.44}, "sites": [["Ru", "4e", 0.2361, 0.0077, 0.2115], ["As", "4e", 0.3585, 0.1365, 0.6153], ["Te", "4e", 0.1629, 0.6283, 0.3144]], "relaxed_in": "r²SCAN", "starting_structure": "a guess, made by putting other elements into a known structure and scaling its cell"}, "values": {"refractive_index_at_long_wavelengths": 4.31, "electronic_permittivity": 18.6, "refractive_index_at_589_nm": 5.09, "refractive_index_at_589_nm_by_polarisation": {"along b": 4.86, "at 46° from a": 4.94, "at 22° from c": 5.45}, "birefringence_at_long_wavelengths": 0.166, "birefringence_at_589_nm": 0.585, "abbe_number": null, "onset_of_direct_absorption_at_1_per_μm_eV": 1.38, "onset_above_band_gap_eV": 0.65, "onset_of_direct_absorption_at_10_per_μm_eV": 1.51, "direct_absorption_at_589_nm_per_μm": 27, "efficiency_of_an_ideal_solar_cell_0.5_μm_thick_by_direct_absorption_percent": 14.1}, "ground_state": {"method": "r²SCAN", "program": "dft", "energy_above_hull_meV_per_atom": 136, "magnetic_order": "none"}, "notes_on_the_results": {"notes": ["Every transition is moved up by 0.43 eV, which makes the least direct gap 1.15 eV, as in HSE06. The band gap in HSE06 is 0.74 eV, and without phonons nothing is absorbed between the two.", "The transition across r²SCAN's least direct gap, at the zone-boundary point k = (0.5, 0, 0), is forbidden or nearly so: its Kane energy 2|p|²/m is under 0.01 eV. The first transition at that point whose mean Kane energy is 1 eV or more lies 1.95 eV higher.", "Some polarisation reaches 1 per μm at 1.36 eV, and at 1.47 eV all of them do, a spread of 0.11 eV. The first polarisation lies along b and the last along a, 90° apart.", "Up to 8 eV, the mean ε₂, smoothed by 0.1 eV, has a peak of 28 at 3.7 eV.", "Light of 589 nm lies above the direct gap, so the index there is the real part of a complex one, which we haven't tested and which can change fast with the wavelength. The mean index doesn't rise from 656 nm to 486, where it is 4.94 and 4.87, so it has no Abbe number.", "Sunlight (AM1.5G) offers 58.6 mA/cm² above the band gap of 0.74 eV, of which a film 500 nm thick on a mirror, with no reflection at its front, absorbs 34.5 by direct transitions. With only the radiative loss of a perfect absorber with that gap, a film's efficiency would be 14.1%. With so indirect a gap a real film also absorbs with a phonon's help, as silicon does, and could be far more efficient.", "The remaining notes are on the crystal's structure and ground state.", "The crystal lies 136 meV per atom above another structure of this formula, one from the Materials Project in space group P2_1/c too but with its atoms arranged differently.", "In r²SCAN, a gap as narrow as this crystal's is often half the real one, or less."]}, "run_times": {"this_property": ["HSE06 single point with band energies (12 atoms, 72 k-points, bands at 4 k-points): 36 s on 16 vCPUs (AMD EPYC).", "HSE06 single point (12 atoms, 72 k-points): 37 s on 16 vCPUs (AMD EPYC).", "r²SCAN single point with independent-particle optics (12 atoms, 150 k-points, 75-point k-mesh for the optics, 161 bands, k·p interpolation between the k-points): 64 s on 4 vCPUs (AMD EPYC).", "r²SCAN single point with independent-particle optics (12 atoms, 150 k-points, 1 k-point for the optics, 38 empty bands): 42 s on 4 vCPUs (AMD EPYC).", "Together these used 27 vCPU-minutes."]}}